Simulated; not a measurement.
{"material": "amorphous Mo₇₂Ti₁₆Y₁₂", "nominal_atomic_percent": {"Mo": 72.0, "Ti": 16.0, "Y": 12.0}, "how_its_cells_were_made": "The learned potential PET-MAD-S 1.6 cooled 6 melts of about 100 atoms (starting temperature 1900 to 2200 K) at 15 to 18 K/ps, with its pressure corrected to DFT's, to 45% of their starting temperature, and then to 300 K in a few ps. VASP, in r²SCAN at one k-point, without spin, then relaxed each glass's atoms and volume at 0 K. So fast a quench leaves more disorder than a real glass has, and the composition may really crystallise or unmix.", "cell": "Number 6 of 6. One cell's values scatter about the glass's.", "atoms_in_the_cell": {"Mo": 72, "Ti": 16, "Y": 12}, "structure": {"method": "A learned potential's quench, relaxed in r²SCAN by VASP.", "cubic_cell_side_angstrom": 12.125, "positions_angstrom": {"Mo": [[0.04, 11.36, 3.89], [8.38, 1.57, 4.53], [4.25, 0.85, 6.24], [11.34, 6.19, 3.14], [11.18, 5.04, 8.31], [7.82, 9.55, 5.8], [6.66, 9.65, 3.25], [9.54, 7.73, 6.97], [4.75, 8.15, 1.16], [6.39, 11.91, 4.73], [1.2, 4.5, 2.99], [8.11, 3.07, 2.49], [11.16, 8.91, 2.3], [8.24, 11.2, 11.52], [4.47, 8.83, 10.4], [2.94, 9.7, 0.2], [9.87, 7.14, 0.95], [0.83, 11.17, 11.56], [8.76, 1.82, 12.07], [5.35, 0.4, 2.36], [8.64, 12.06, 6.52], [10.19, 9.53, 11.55], [10.85, 0.87, 5.34], [3.99, 10.22, 2.73], [6.07, 10.73, 9.84], [3.98, 2.55, 10.87], [11.67, 9.55, 9.2], [8.05, 0.67, 9.31], [5.04, 3.37, 7.64], [11.32, 2.01, 11.82], [10.88, 0.32, 7.9], [1.08, 11.78, 8.98], [0.17, 2.96, 6.56], [10.89, 4.59, 10.94], [2.72, 2.93, 5.55], [1.34, 3.64, 0.65], [9.43, 2.75, 9.67], [2.6, 1.78, 8.46], [1.68, 1.47, 11.07], [6.4, 11.32, 7.3], [1.39, 10.56, 2.06], [10.46, 3.64, 4.27], [10.66, 0.01, 10.41], [0.78, 6.63, 9.75], [10.09, 5.69, 5.78], [9.3, 8.14, 3.85], [0.01, 7.45, 7.44], [3.33, 0.54, 0.82], [5.91, 2.68, 1.07], [7.83, 4.17, 5.28], [2.39, 10.21, 4.78], [7.12, 2.16, 7.13], [2.53, 7.08, 11.49], [6.08, 0.77, 11.57], [1.45, 4.15, 10.42], [6.59, 2.9, 10.17], [3.46, 5.15, 4.4], [8.83, 5.57, 3.1], [6.24, 5.03, 3.08], [0.29, 6.05, 0.46], [5.11, 9.65, 5.2], [7.86, 0.2, 1.94], [0.59, 2.24, 4.07], [5.2, 1.09, 8.82], [4.84, 7.23, 3.87], [12.1, 2.37, 8.98], [3.22, 2.71, 2.38], [5.44, 5.29, 6.07], [10.51, 10.09, 6.0], [9.22, 11.06, 3.81], [9.66, 2.83, 6.98], [0.79, 10.0, 6.79]], "Ti": [[0.85, 1.06, 1.74], [7.25, 6.99, 5.12], [2.9, 0.54, 3.83], [0.37, 8.56, 11.98], [10.62, 11.48, 1.14], [1.36, 0.46, 6.3], [3.6, 11.65, 10.45], [10.75, 4.02, 1.49], [5.73, 10.5, 0.5], [0.7, 5.4, 5.38], [10.34, 7.15, 10.13], [8.5, 9.55, 1.52], [10.39, 1.46, 2.62], [11.92, 8.17, 4.96], [1.99, 9.11, 9.57], [7.04, 7.24, 2.14]], "Y": [[4.0, 5.2, 1.02], [2.96, 7.59, 6.47], [4.74, 5.55, 9.88], [5.46, 2.68, 4.37], [7.25, 8.06, 11.16], [2.32, 4.79, 7.82], [6.08, 8.1, 7.79], [7.96, 5.23, 8.3], [2.02, 7.56, 2.7], [3.62, 10.64, 7.66], [8.87, 9.91, 8.76], [7.89, 4.87, 12.1]]}}, "density": {"method": "The volume that VASP's r²SCAN gave after the learned potential's quench.", "known_error": "Against 31 measured amorphous metals it was 3% high on average, and its root-mean-square error in a change was 9%.", "g_per_cm3": 8.14}, "resistivity": {"method": "Calculated by the Kubo–Greenwood formula, in r²SCAN without spin, by our plane-wave PAW DFT code, at 500 eV on a shifted 3×3×3 mesh. The formula's delta function is broadened to a half-width of 0.1 eV at 1/e of its height. The conductivity is averaged over the axes. The structure is VASP's relaxed one, with no thermal motion, so the temperature enters only by the Fermi function. Spin–orbit coupling, localisation beyond the cell, and a real sample's impurities, voids and surfaces are left out.", "known_error": "It narrowly missed our bar on 93 measured amorphous metals with under 40% of Mn, Fe and Co. It was about 10% low on average, and the root-mean-square error of the logarithm was 26% (32% among films), against 53% for one constant. By a split made afterwards, the 71 that are based on transition metals give 21% against 28%, with 83% of clearly different pairs in the right order, where our bar is 85%. All ten that measure over 300 µΩ cm came out at 0.4 to 0.7 of that. Only one of the 93 held nitrogen, and none was a boride or phosphide of an early transition metal.", "cautions": ["Some of these results are doubtful; see the notes after them."], "at_300_k_microohm_cm": 125.0, "at_other_broadenings_microohm_cm": {"0.05 eV": 123.0, "0.2 eV": 122.0, "0.4 eV": 119.0}, "notes_on_the_results": {"cautions": ["In this cell, Bragg reflections are stronger than in most of our glasses, and such partial order can lower the resistivity.", "Among the checked alloys that were calculated at 100 to 200 µΩ cm, one constant did as well as this method (22%), so a small difference from another such alloy may not be real."]}}, "density_of_states": {"method": "Our sums over the same levels, in r²SCAN without spin, by our plane-wave PAW DFT code, each broadened by exp(−x²/s²) with s = 0.15 eV, and counting both spins.", "known_error": "It wasn't checked against measurements. A measured Sommerfeld coefficient is larger than the bare one, by the electrons' coupling to vibrations and spins.", "at_the_fermi_level_per_ev_and_atom": 0.94}, "run_times": ["r²SCAN ground state and Kubo–Greenwood sums in our DFT code (100 atoms): 368 s on 16 vCPUs (AMD EPYC)."]}